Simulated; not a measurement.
{"formula": "C18H8CuF4N2O4", "space_group": "P-1", "property": "relaxed structure and formation energy", "method": {"name": "r²SCAN+rVV10", "program": "dft", "known_error": "On molecular and organic crystals with hydrogen in our tests, none with a Hubbard U, it put 14 formation energies 0.1 eV per atom below their measured enthalpies, and made volumes 5% too small, on average. Its competing phases and elements may have used any of our builds. Put on one zero, their energies agreed within 0.13 meV per atom in nine of ten, but about one magnetic run in fifty ended in another state."}, "notes": ["The hull is built from a list of measured and predicted phases of these elements, in the same method. Most of those were relaxed by a learned potential and then loosely by DFT, which in a few left the potential's cell as it was.", "In our tests the cohesive energies of 22 transition metals missed by 0.4 eV per atom on average, and a compound carries its elements' errors in proportion.", "The formation energy leaves out zero-point energy, which matters with so much hydrogen.", "An organic compound can lie far above the hull and still keep, since its bonds change only over high barriers.", "The groups are judged by their atoms' distances, and leave out bonds to metals.", "A label such as N1 counts that element's sites, in the structure's order.", "The formation energy is relative to N₂ molecules, H₂ molecules, fcc Cu, graphite, O₂ molecules and F₂ molecules.", "Our list of phases has no other structure of this formula, so none was compared.", "r²SCAN binds monovalent Cu in oxides too weakly against divalent Cu and the metal, by about 0.1 eV for each Cu atom in our test against measurement. So it makes Cu₂O unstable against CuO and Cu, though the real one is stable.", "Without a U, the gap in r²SCAN+rVV10 of a compound with moments on an open d shell can be several times too narrow.", "r²SCAN+rVV10 can choose the wrong magnetic order, or give one to a crystal that really has none."], "caution": "Some of these results are doubtful; see the notes after them.", "structure": {"cell": {"a": 8.202, "b": 9.501, "c": 10.8, "alpha": 75.43, "beta": 68.75, "gamma": 75.1}, "sites": [["N", "2i", 0.0729, 0.2607, 0.0313], ["N", "2i", 0.1062, 0.3279, 0.7762], ["H", "2i", 0.0363, 0.8638, 0.7846], ["H", "2i", 0.035, 0.2959, 0.6231], ["H", "2i", 0.0969, 0.242, 0.3371], ["H", "2i", 0.2039, 0.4828, 0.4483], ["H", "2i", 0.2999, 0.424, 0.204], ["H", "2i", 0.3503, 0.4981, 0.9595], ["H", "2i", 0.3619, 0.5629, 0.7587], ["H", "2i", 0.3676, 0.6181, 0.5195], ["Cu", "2i", 0.0291, 0.8114, 0.0756], ["C", "2i", 0.0471, 0.2185, 0.1633], ["C", "2i", 0.1249, 0.2761, 0.2295], ["C", "2i", 0.1093, 0.3577, 0.6478], ["C", "2i", 0.179, 0.3606, 0.9593], ["C", "2i", 0.1957, 0.4, 0.8156], ["C", "2i", 0.2363, 0.3767, 0.1564], ["C", "2i", 0.2025, 0.4611, 0.5521], ["C", "2i", 0.2649, 0.4192, 0.0186], ["C", "2i", 0.2649, 0.7848, 0.2273], ["C", "2i", 0.2534, 0.9188, 0.4057], ["C", "2i", 0.2924, 0.5052, 0.725], ["C", "2i", 0.2945, 0.5361, 0.5921], ["C", "2i", 0.3152, 0.8681, 0.8628], ["C", "2i", 0.3054, 0.0209, 0.4485], ["C", "2i", 0.3405, 0.8787, 0.2805], ["C", "2i", 0.4568, 0.9514, 0.7644], ["C", "2i", 0.4456, 0.0885, 0.361], ["C", "2i", 0.4882, 0.9416, 0.2006], ["O", "2i", 0.1376, 0.864, 0.185], ["O", "2i", 0.1661, 0.9451, 0.9213], ["O", "2i", 0.3251, 0.6521, 0.2305], ["O", "2i", 0.3513, 0.7319, 0.883], ["F", "2i", 0.1119, 0.8594, 0.4893], ["F", "2i", 0.2191, 0.0544, 0.5718], ["F", "2i", 0.4246, 0.0978, 0.9203], ["F", "2i", 0.5131, 0.8065, 0.5989]], "relaxed_in": "r²SCAN+rVV10", "before_relaxation": {"source": "a measured one from the Crystallography Open Database", "space_group": "P-1", "cell": {"a": 8.247, "b": 9.535, "c": 11.261, "alpha": 74.19, "beta": 70.49, "gamma": 76.02}, "sites": [["N", "2i", 0.0693, 0.2553, 0.0346], ["N", "2i", 0.1129, 0.3227, 0.789], ["H", "2i", 0.0289, 0.8583, 0.7924], ["H", "2i", 0.0687, 0.3008, 0.6349], ["H", "2i", 0.084, 0.2423, 0.3188], ["H", "2i", 0.2279, 0.4726, 0.4882], ["H", "2i", 0.2691, 0.4147, 0.2055], ["H", "2i", 0.3227, 0.4868, 0.9855], ["H", "2i", 0.3586, 0.5479, 0.7731], ["H", "2i", 0.3675, 0.6018, 0.5595], ["Cu", "2i", 0.0298, 0.8149, 0.0726], ["C", "2i", 0.0409, 0.2135, 0.1624], ["C", "2i", 0.1098, 0.2717, 0.2296], ["C", "2i", 0.1261, 0.352, 0.6634], ["C", "2i", 0.1738, 0.3577, 0.9687], ["C", "2i", 0.1985, 0.3959, 0.8295], ["C", "2i", 0.2184, 0.375, 0.1625], ["C", "2i", 0.2209, 0.4546, 0.575], ["C", "2i", 0.2499, 0.4175, 0.0321], ["C", "2i", 0.2564, 0.7797, 0.2311], ["C", "2i", 0.2658, 0.9166, 0.393], ["C", "2i", 0.298, 0.4998, 0.7442], ["C", "2i", 0.3051, 0.5298, 0.6175], ["C", "2i", 0.3122, 0.8749, 0.8766], ["C", "2i", 0.3241, 0.0187, 0.4258], ["C", "2i", 0.3406, 0.8745, 0.2759], ["C", "2i", 0.4512, 0.9571, 0.7774], ["C", "2i", 0.4621, 0.0837, 0.3382], ["C", "2i", 0.486, 0.9357, 0.1963], ["O", "2i", 0.1391, 0.86, 0.1814], ["O", "2i", 0.1666, 0.9503, 0.9259], ["O", "2i", 0.3028, 0.6479, 0.2484], ["O", "2i", 0.3475, 0.7397, 0.9054], ["F", "2i", 0.1246, 0.8597, 0.4754], ["F", "2i", 0.2448, 0.0597, 0.539], ["F", "2i", 0.4369, 0.1058, 0.9173], ["F", "2i", 0.4886, 0.8115, 0.6284]]}}, "values": {"formation_energy_eV_per_atom": -0.392, "energy_above_hull_meV_per_atom": 303, "cohesive_energy_eV_per_atom": 5.42, "band_gap_eV": 1.76, "gap_is_direct": false, "least_direct_gap_eV": 2.04, "density_g_per_cm3": 2.03, "volume_Å3_per_atom": 10.08, "magnetic_order": "ferromagnetic", "kind_of_order_is_decided_in_this_method": false, "net_moment_μB_per_formula_unit": 1.0, "covalent_groups_of_non_metals_per_formula_unit": {"C10H8N2": 1, "C8F4O4": 1}, "dimensions_of_bonding": 1, "is_polar": false, "nearest_neighbours_Å": {"H–C": 1.08, "C–O": 1.23, "N–C": 1.33, "C–F": 1.34, "C–C": 1.38, "Cu–O": 1.93}, "neighbours": {"N1 and N2": "2 C at 1.33 to 1.35 Å (120° apart) and 1 Cu at 1.97 to 1.99 Å", "H1, H2, H3, H4, H5, H6, H7 and H8": "1 C at 1.08 Å", "Cu": "4 O (2 at 1.93 to 1.99, 1 at 2.45 and 1 at 2.77 Å) and 2 N at 1.97 and 1.99 Å [1 more O at 3.28 Å]", "C1 and C3": "1 H at 1.08 Å, 1 N at 1.33 to 1.34 Å and 1 C at 1.39 Å (N–C–C 122°)", "C2, C6, C7, C8, C11 and C12": "1 H at 1.08 Å and 2 C at 1.39 Å (C–C–C 119 to 120°)", "C4 and C5": "1 N at 1.35 Å and 2 C at 1.39 to 1.47 Å", "C9 and C13": "2 O at 1.23 to 1.28 Å (125 to 129° apart) and 1 C at 1.50 to 1.52 Å", "C10, C14, C17 and C18": "1 F at 1.34 Å and 2 C at 1.38 to 1.39 Å", "C15 and C16": "3 C at 1.38 to 1.52 Å", "O1": "1 C at 1.28 Å and 1 Cu at 1.93 Å (C–O–Cu 127°)", "O2": "1 C at 1.28 Å and 2 Cu at 1.99 and 2.45 Å", "O3": "1 C at 1.23 Å", "O4": "1 C at 1.23 Å and 1 Cu at 2.77 Å (C–O–Cu 73°)", "F1, F2, F3 and F4": "1 C at 1.34 Å"}, "shortest_distances_of_other_pairs_Å": {"Cu–C": 2.68, "Cu–Cu": 3.53}, "lowest_mixture_of_other_formulas": [{"formula": "C", "share_of_atoms": 0.432}, {"formula": "NH4HF2", "space_group": "Pmna", "share_of_atoms": 0.346, "formation_energy_eV_per_atom": -1.183, "structure_is_from": "the Materials Project"}, {"formula": "CO2", "space_group": "Pa-3", "share_of_atoms": 0.162, "formation_energy_eV_per_atom": -1.384, "structure_is_from": "the Materials Project"}, {"formula": "CuF2", "space_group": "P2_1/c", "share_of_atoms": 0.032, "formation_energy_eV_per_atom": -1.855, "structure_is_from": "the Materials Project"}, {"formula": "Cu", "share_of_atoms": 0.016}, {"formula": "N2", "space_group": "P4_2/mnm", "share_of_atoms": 0.011, "formation_energy_eV_per_atom": -0.047, "structure_is_from": "the Materials Project"}], "energy_above_that_mixture_meV_per_atom": 303}, "measured": ["Measured at an unlisted temperature: a = 8.247 Å, b = 9.535 Å, c = 11.261 Å, α = 74.19°, β = 70.49° and γ = 76.02° (Hulvey et al., Crystal Growth & Design, 2009; COD 4509663). The relaxed volume is 5.8% smaller. In the measured cell, the relaxed fractional coordinates put the farthest atom 0.53 Å from its measured place."], "notes_on_the_results": {"notes": ["DFT reaches this structure both by itself and after a learned potential has taken the relaxation's first steps. No distortion of lower symmetry was looked for, except any that an order of spins or orbitals brings, so the crystal may be unstable against one.", "Another state ties with parallel spins, which are shown by convention.", "The lowest orders that were compared lie within 1 meV per magnetic atom of each other, so in this method the crystal would order only below about 10 K, if at all, unless other pairs of spins couple more strongly.", "Its volume ends 6% smaller than in the measured structure from which it began. The calculation leaves out thermal and zero-point expansion.", "Through its 2 N and 4 O, Cu shares an edge with 1 Cu. That count leaves out C and F.", "The strongest bonds, judged by their lengths, form chains, and the shortest contact between those is H–O at 2.17 Å. Between atoms other than H it is F–F at 2.84 Å.", "The magnetic order is undecided, since the lowest states are too close to rank with confidence.", "The gap depends on the order: in r²SCAN+rVV10 and on the same k-points, another state, with opposed spins and no net moment, has a gap that is 0.07 eV wider.", "The band gap runs from the top of the valence bands at the zone-boundary point k = (0.5, 0, 0) in the majority spin to the bottom of the conduction bands at the zone-boundary point k = (0, 0, 0.5) in the other. The least direct gap within one spin lies at the zone-boundary point k = (0, 0, 0.5). Here k is in the reciprocal axes of the conventional cell."]}, "run_times": {"relaxation_and_ground_state": ["The learned potential PET-MAD, first guess at the structure, which DFT may not use (74 atoms): 57 s on 4 vCPUs (AMD EPYC).", "r²SCAN+rVV10 single point, 25 runs: from 10 s (74 atoms, 12 k-points, light settings) to 32 s (148 atoms, 6 k-points, spin-polarised, light settings) on 16 vCPUs (AMD EPYC), summing to 8.9 min.", "r²SCAN+rVV10 relaxation, 8 runs (spin-polarised): from 22 s (74 atoms, 12 k-points, 2 steps) to 3.5 min (148 atoms, 48 k-points, 2 steps) on 16 vCPUs, summing to 13 min.", "r²SCAN+rVV10 single point with band energies, 2 runs (74 atoms, 96 k-points, spin-polarised): 1.8 min (bands at 29 k-points) and 2.3 min (bands at 70 k-points) on 16 vCPUs (AMD EPYC).", "Together these used 7.0 vCPU-hours."]}}